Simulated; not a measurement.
{"formula": "Cr2MnSi", "space_group": "Immm", "property": "relaxed structure and formation energy", "method": {"name": "r²SCAN", "program": "dft", "known_error": "On magnetic metals in our tests, it missed measured formation enthalpies by 0.08 eV per atom and volumes by 2% on average. Its competing phases and elements may have used any of our builds. Put on one zero, their energies agreed within 0.13 meV per atom in nine of ten, but about one magnetic run in fifty ended in another state."}, "notes": ["A learned potential took the relaxation's first steps, and DFT finished it. No distortion of lower symmetry was looked for, except any that an order of spins or orbitals brings, so the crystal may be unstable against one.", "The hull is built from a list of measured and predicted phases of these elements, in the same method. Most of those were relaxed by a learned potential and then loosely by DFT, which in a few left the potential's cell as it was.", "In our tests the cohesive energies of 22 transition metals missed by 0.4 eV per atom on average, and a compound carries its elements' errors in proportion.", "The states at the Fermi level are averaged over about 0.1 eV.", "Our list of phases has no other structure of this formula, so none was compared.", "r²SCAN puts the magnetic metals Cr, Fe and Co too low in energy beside many of their compounds, so one that has been made can seem unstable, most of all where that element is among its competing phases. In our tests, the formation energies of CoSb, Co₂P, Zr₂Co, HfCo₂, FeGe, FeSi and Cr₃Si lay about 0.1 to 0.2 eV per atom above measured ones, but those of Pt's alloys with Cr or Fe (CrPt₃, FePt, FePt₃ and Fe₃Pt) lay about as far below.", "r²SCAN can give a metal moments that are too large, or that the real one lacks, and can choose the wrong order."], "values": {"formation_energy_eV_per_atom": -0.095, "energy_above_hull_meV_per_atom": 121, "cohesive_energy_eV_per_atom": 3.81, "band_gap_eV": 0.0, "states_at_fermi_level_per_eV_per_atom": 0.61, "unenhanced_sommerfeld_coefficient_mJ_per_K2_per_mol_of_atoms": 1.45, "density_g_per_cm3": 6.89, "volume_Å3_per_atom": 11.27, "magnetic_order": "antiferromagnetic", "kind_of_order_is_decided_in_this_method": true, "net_moment_μB_per_formula_unit": 0.0, "dimensions_of_bonding": 3, "is_polar": false, "nearest_neighbours_Å": {"Cr–Cr": 2.41, "Mn–Si": 2.41}, "neighbours": {"Cr": "6 Cr (4 at 2.41 and 2 at 2.91 Å), 4 Mn (2 at 2.46 and 2 at 2.81 Å) and 4 Si (2 at 2.51 and 2 at 2.77 Å)", "Mn": "4 Si at 2.41 Å, 8 Cr (4 at 2.46 and 4 at 2.81 Å) and 2 Mn at 2.91 Å", "Si": "4 Mn at 2.41 Å and 8 Cr (4 at 2.51 and 4 at 2.77 Å)"}, "shortest_distances_of_other_pairs_Å": {"Si–Si": 2.91}, "lowest_mixture_of_other_formulas": [{"formula": "Cr3Si", "space_group": "Pm-3n", "share_of_atoms": 0.4, "formation_energy_eV_per_atom": -0.161, "structure_is_from": "the Materials Project"}, {"formula": "Mn5Si3", "space_group": "P6_3/mcm", "share_of_atoms": 0.4, "formation_energy_eV_per_atom": -0.378, "structure_is_from": "the Materials Project"}, {"formula": "Cr", "share_of_atoms": 0.2}], "energy_above_that_mixture_meV_per_atom": 121}, "structure": {"cell": {"a": 2.905, "b": 3.843, "c": 8.078}, "sites": [["Cr", "4i", 0, 0, 0.2465], ["Mn", "2b", 0, 0.5, 0.5], ["Si", "2d", 0.5, 0, 0.5]], "relaxed_in": "r²SCAN", "before_relaxation": {"source": "a calculated one from the Alexandria database", "space_group": "Immm", "cell": {"a": 2.893, "b": 3.855, "c": 8.038}, "sites": [["Cr", "4i", 0, 0, 0.2449], ["Mn", "2b", 0, 0.5, 0.5], ["Si", "2d", 0.5, 0, 0.5]]}}, "notes_on_the_results": {"notes": ["The formation energy is relative to antiferromagnetic bcc Cr, antiferromagnetic δ-Mn (lower in r²SCAN than its usual form) and diamond Si."]}, "run_times": {"relaxation_and_ground_state": ["The learned potential PET-OMat, first guess at the structure, which DFT may not use (4 atoms): 9 s on 4 vCPUs (Intel Xeon).", "r²SCAN single point, 15 runs: from 6 s (4 atoms, 192 k-points, spin-polarised) to 32 s (8 atoms, 480 k-points, spin-polarised, light settings) on 4 vCPUs, summing to 3.5 min.", "r²SCAN single point, 11 runs (8 atoms, spin-polarised): from 7 s to 12 s (both of those: 512 k-points, light settings) on 16 vCPUs (AMD EPYC), summing to 1.9 min.", "r²SCAN relaxation, 2 runs (4 atoms, 960 k-points): 12 s (6 steps) and 13 s (7 steps) on 4 vCPUs (AMD EPYC).", "r²SCAN relaxation, 6 runs: from 14 s (8 atoms, 440 k-points, spin-polarised, 9 steps) to 39 s (4 atoms, 5,488 k-points, 7 steps) on 16 vCPUs, summing to 2.3 min.", "r²SCAN single point, 2 runs (4 atoms, 960 k-points, spin-polarised, light settings): 26 to 48 s each on 4 vCPUs.", "r²SCAN single point with band energies (8 atoms, 980 k-points, bands at 408 k-points, spin-polarised): 16 s on 16 vCPUs (AMD EPYC).", "Together these used 92 vCPU-minutes."]}}